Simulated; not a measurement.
{"formula": "NdBi2O4Br", "space_group": "P4/mmm", "property": "point defect", "of": {"defect": "Nd on Bi's site"}, "method": {"name": "r²SCAN supercell at one k-point, searched from several starting structures in PBEsol, relaxed in VASP, given its energies by single points in our DFT code, corrected for its size, and set against HSE06's band edges, with the 4f electrons of Nd held in the core, as many as Nd³⁺ has", "program": "VASP 6.6.1 for the supercells' structures, with our DFT code for their energies, our DFT code for the band edges and the permittivity, and pydefect 0.10.1 for the correction", "known_error": "This sort of defect wasn't checked systematically, but donors' levels deeper than 0.1 eV were 0.4 eV from measured ones on average, and anion vacancies' 0.6 eV; any level at which the 4f shell of Nd gains or loses an electron is missing, and so is any charge that needs one; formation energies were 0.5 eV off for Schottky and Frenkel pairs, nearly all in halides, and a like calculation of neutral oxygen vacancies was 0.8 eV off. All those tests but the oxygen vacancies' had VASP's energies for the supercells, and not our DFT code's. The cells weren't relaxed again in our DFT code, which would usually change the energies only slightly."}, "notes": ["Charges from +4 to −2 were calculated, in a supercell of 64 atoms whose images lie 11.2 Å apart. There, at one mean-value k-point, away from Γ, VASP relaxed 18 defect structures with PBEsol, and then, with r²SCAN, the best at each charge that the defect held. A relaxation stops, often at its first step in the second functional, once it is predicted to gain under 4 meV more in the first or 8 meV in the second, and that gain is counted. One that runs out of steps may have up to 50 meV left. The size correction (after Kumagai and Oba) uses a static permittivity of 15 to 35 by axis.", "The competing phases have Nd only as trivalent, so a real phase with another valence could raise the defect's least cost.", "An electron that might trap itself beside it wasn't sought. Only the nearest neighbours are listed, so longer bonds may be left out.", "The remaining notes are on the crystal's structure and ground state.", "Nd is calculated as trivalent, with its 4f electrons held in the core, so their moment and levels are left out. Its PAW file is pslibrary's, regenerated with an added f projector that was set by agreement with VASP.", "The gap in r²SCAN is typically 20 to 30% too narrow, by our tests.", "With spin–orbit coupling a gap in r²SCAN is usually too narrow, so it needn't be nearer the real one than the gap without.", "The ground state's values with spin–orbit coupling are our DFT code's without it, plus the changes that VASP finds in r²SCAN, since our DFT code can't add it with our PAW files that hold 4f electrons in the core."], "caution": "Some of these results are doubtful; see the notes after them.", "values": {"host_band_gap_eV": 2.14, "stable_charges": null, "transition_levels": [{"charges": "+3/+2", "above_valence_band_eV": null, "below_conduction_band_eV": null}, {"charges": "+2/0", "above_valence_band_eV": null, "below_conduction_band_eV": null}], "formation_energy_with_fermi_level_at_valence_band_top_eV": {"+3": null, "+2": null, "0": -0.18}, "formation_energy_with_fermi_level_in_mid_gap_eV": -0.18, "growth_for_these_energies": {"favours_the_defect": "most", "chemical_potentials_from_elements_at_0_K_eV": {"Nd": -5.39, "Bi": 0.0}, "in_equilibrium_with": ["solid Nd₃O₄Br (structure by analogy)"]}, "opposite_growth": {"chemical_potentials_from_elements_at_0_K_eV": {"Nd": -6.5, "Bi": 0.0}, "in_equilibrium_with": ["solid Bi₅O₇Br from the Materials Project", "solid Bi₂₄O₃₁Br₁₀ from the Materials Project"], "adds_to_formation_energy_eV": 1.11}, "unpaired_electrons_outside_4f_shells": {"+3": null, "+2": 0, "0": 0}}, "structure": {"cell": {"a": 3.945, "c": 9.344}, "sites": [["Nd", "1a", 0, 0, 0], ["Bi", "2h", 0.5, 0.5, 0.272], ["O", "4i", 0, 0.5, 0.1571], ["Br", "1b", 0, 0, 0.5]], "relaxed_in": "r²SCAN", "starting_structure": "a measured one from the Crystallography Open Database"}, "ground_state": {"method": "r²SCAN", "program": "our DFT code", "energy_above_hull_meV_per_atom": 0, "magnetic_order_without_4f_moments": "none"}, "notes_on_the_results": {"notes": ["Its formation energy is below zero at every Fermi level, so either the crystal takes up this defect in bulk, or a competing phase that would limit it isn't listed.", "Aligned by the mean electrostatic potential, HSE06's valence-band top lies 0.41 eV below r²SCAN's, and its conduction-band bottom 0.12 eV above r²SCAN's, whose gap is 1.61 eV with the supercell's settings. These values leave out spin–orbit coupling, which narrows the ground state's gap by 0.17 eV. The 4f electrons of Nd are held in the core, so any band edge, level or trapping that they would bring is left out. Unless it is said below, a deep level stays put while those edges move, so its depth changes by that edge's shift.", "The formation energies and levels are from single points in our DFT code with r²SCAN, at the same k-point, on the structures that VASP relaxed: the perfect cell's and the defect's at charges of +3, +2 and 0, and also as the trapped hole distorts it. The elements' energies are our DFT code's too, as the chemical potentials are. The structures, the spins, the orbitals that decide which states count and the relaxation that follows a capture are VASP's. So are r²SCAN's own gap and band edges above. Our DFT code holds the 4f electrons of Nd in the core too, with an f projector that was set by agreement with VASP.", "At a charge of 0, it has 4 O at 2.34 Å and 4 Br at 3.32 Å, where Bi had 4 O at 2.25 Å and 4 Br at 3.51 Å. At a charge of +3, with one unpaired electron and 78% of the atoms' spin on two O, it has 4 O at 2.30 to 2.39 Å and 3 Br at 2.97 to 3.14 Å, where Bi had 4 O at 2.25 Å, and lies 0.7 Å off the site, and 2 O atoms have moved 0.7 to 0.8 Å towards the defect's site, and two O have formed a bond of 1.36 Å.", "The closed shell at a charge of +2 came out unstable beside a stable open one, from whose structure it wasn't started. So a lower form or spin of it may have been missed, and its energy and levels aren't settled.", "These numbers aren't settled, and are only for information. With the Fermi level at the valence-band top, the formation energy came out at −0.33 eV at a charge of +2.", "With the Fermi level at the valence-band top, the formation energy is −0.27 eV at a charge of +1. By these runs that charge is never stable.", "Br₂ and O₂ are taken as no richer than at 1000 K and 1 bar, and all else is at 0 K. With the Fermi level near enough to the valence-band top its energy is below zero, so it would form until it had pushed the Fermi level back.", "With two or more holes, this defect may have a lower structure than the search found, since the atoms around it can then bond or move in more ways than were tried. So the values that this is likeliest to change aren't given, and the others are for the structures that were found.", "The remaining notes are on the crystal's structure and ground state.", "The ground state's band edges weren't searched for again with spin–orbit coupling, so its gap with that may be too wide."]}, "run_times": {"this_property": ["Our DFT code, r²SCAN single point, 2 runs (8 atoms): 5 s (64 k-points) and 6 s (256 k-points) on 4 vCPUs (Intel Xeon).", "Our DFT code, HSE06 single point with band energies (8 atoms, 64 k-points, bands at 1 k-point): 20 s on 16 vCPUs (Intel Xeon).", "Our DFT code, r²SCAN single point with band energies (8 atoms, 128 k-points, bands at 4 k-points): 5 s on 4 vCPUs (AMD EPYC).", "Our DFT code, r²SCAN DFPT Γ-point phonons, permittivity and Born charges with their ground state (8 atoms, 100 k-points, 400-point k-mesh for the field's response in a reduced basis, 1,176-point k-mesh for the sum of the electric susceptibility): 61 s on 16 vCPUs (AMD EPYC).", "pydefect, finite-size charge corrections, 25 runs: 2 to 6 s each on 4 vCPUs, summing to 72 s.", "Our DFT code, r²SCAN single point, 5 runs (64 atoms, 1 k-point): from 10 s to 18 s (spin-polarised, charged cell) on 16 vCPUs (Intel Xeon), summing to 62 s.", "Our DFT code, r²SCAN single point with band energies (8 atoms, 128 k-points, bands at 18 k-points): 4 s on 16 vCPUs (Intel Xeon).", "Its runs, timed or not, include those on the perfect crystal, and any on an element, but not those behind its hull of competing phases."]}}